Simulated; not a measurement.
{"material": "Au(111) on W-ended WC(0001) (tungsten carbide structure)", "family": "metal films on conducting carbides and nitrides", "design": {"metal": "Au(111)", "substrate": "WC(0001):W"}, "interface": "Au(111) on W-ended WC(0001) (tungsten carbide structure)", "metal_structure": "fcc", "model": "A clean film on a clean face, at 0 K. It is strained to a common cell with at least six of its atoms to a layer, and never to a smaller one or a multiple of that, even where the two lattices match, so it usually meets the face at many different sites. The work of adhesion is the work to part them, or twice the metal's surface energy if that is less. The contact angle follows from it by the Young–Dupré equation.", "method": "r²SCAN+rVV10 with PAW at 450 eV, in the DFT code. The learned potential PET-MAD searched for the face's reconstruction and the film's placing, and DFT relaxed the lowest that it found, with the ceramic's lower half held and the film's outer layers rigid. There is no dipole correction. Each material's crystal and surface energy, and an insulator's band edges, were calculated once beforehand, and aren't among this design's timed runs.", "check_against_measurements": {"summary": "The work of adhesion was compared with published wetting, mostly read at second hand (Samsonov 1980, Xiao 1996, Nicholas 1998, Frage 2002, and others). Nearly all is of liquid drops, whose works were divided by 0.78, the median ratio of the liquids' measured tensions to the calculated surface energies. Only six pairs on these crystals were scored, too few for a verdict. Changes between Ag, Cu, Co and Ni on TiN were 0.89 J/m² off, against 1.68 for predicting none. The one change of substrate was 2.7 J/m² off, against a single doubtful angle for Co on ZrN, so the least change is supported only for a change of metal. On TiN and TiC, Ag, Cu, Co and Sn came out 0.5 to 1.2 J/m² too high. Pairs that reacted in the laboratory or were disputed were left out, though some are allowed here, such as Co on TiC. The angle was not scored, and the height is unchecked. Those six are all on the rock salt structure. Two that were found later, Cu on Mo₂C and Ag on Ti₂SnC, were missed by 0.1 and 0.2 J/m². The second was calculated to wet fully, so its value is just twice silver's surface energy. The other structures are unchecked, as are films of Sb, Bi and compounds.", "properties": {"work of adhesion": {"bar": "missed, with an error in a change of 1.30 J/m² where at most 0.45 was allowed, on 4 independent changes where 8 were needed", "least_change_taken_as_resolved": "1.5 J/m²"}}}, "caution": "Some of these results are doubtful; see the notes after them.", "work_of_adhesion_J_per_m2": 2.45, "work_to_part_J_per_m2": 4.25, "work_to_part_before_sides_relax_J_per_m2": 4.45, "work_to_part_by_PET_MAD_J_per_m2": 3.38, "contact_angle_degrees": 0, "metal_surface_energy_J_per_m2": 1.22, "ceramic_surface_energy_mean_of_both_faces_J_per_m2": 5.39, "first_layer_above_highest_ceramic_atom_angstrom": 2.24, "first_layer_to_nearest_ceramic_atom": {"Au–W": {"least_angstrom": 2.77, "mean_angstrom": 2.8}, "Au–C": {"least_angstrom": 3.56, "mean_angstrom": 3.6}}, "area_angstrom2": 51.2, "film_principal_strains": [0.0025, 0.0025], "angle_as_laid_between_film_shortest_in_plane_bond_and_face_shortest_repeat_degrees": 21.8, "k_mesh": [4, 4, 1], "structure_relaxed_by_PET_MAD": {"cell_angstrom": [[-7.267, 2.517, 0.0], [-5.813, -5.035, 0.0], [0.0, 0.0, 27.436]], "elements": ["W", "W", "W", "W", "W", "W", "W", "C", "C", "C", "C", "C", "C", "C", "W", "W", "W", "W", "W", "W", "W", "C", "C", "C", "C", "C", "C", "C", "W", "W", "W", "W", "W", "W", "W", "C", "C", "C", "C", "C", "C", "C", "Au", "Au", "Au", "Au", "Au", "Au", "Au", "Au", "Au", "Au", "Au", "Au", "Au", "Au", "Au", "Au", "Au", "Au", "Au", "Au", "Au", "Au", "Au", "Au", "Au", "Au", "Au", "Au"], "positions_angstrom": [[-10.164, -2.52, 12.296], [-8.722, -0.006, 12.296], [-7.268, -2.511, 12.294], [-5.808, -0.002, 12.297], [-4.354, -2.513, 12.292], [-2.914, -0.003, 12.293], [-5.81, -5.04, 12.287], [-4.362, 0.838, 10.902], [-8.72, -1.679, 10.9], [-7.268, -4.195, 10.904], [-5.813, -1.679, 10.902], [-11.626, -1.681, 10.903], [-2.906, -1.679, 10.901], [-7.269, 0.835, 10.903], [-10.173, -2.517, 9.472], [-8.72, 0.0, 9.472], [-7.266, -2.517, 9.472], [-5.814, -0.0, 9.472], [-4.36, -2.518, 9.472], [-2.906, 0.001, 9.472], [-0.0, 0.0, 9.473], [-4.36, 0.839, 8.089], [-8.72, -1.678, 8.089], [-7.267, -4.196, 8.089], [-5.813, -1.678, 8.089], [-11.627, -1.678, 8.089], [-2.907, -1.678, 8.089], [-7.267, 0.839, 8.089], [-10.177, -2.516, 6.59], [-8.723, 0.001, 6.59], [-7.27, -2.516, 6.59], [-5.817, 0.001, 6.59], [-4.363, -2.516, 6.59], [-2.91, 0.001, 6.59], [-0.003, 0.001, 6.59], [-4.367, 0.84, 5.5], [-8.727, -1.677, 5.5], [-7.273, -4.195, 5.5], [-5.82, -1.677, 5.5], [-11.633, -1.677, 5.5], [-2.913, -1.677, 5.5], [-7.273, 0.84, 5.5], [-4.372, 0.846, 14.601], [-5.796, -1.69, 14.579], [-8.709, -1.674, 14.623], [-11.619, -1.688, 14.543], [-7.278, 0.827, 14.566], [-2.905, -1.671, 14.595], [-7.265, -4.192, 14.525], [-1.469, 0.376, 17.177], [-4.173, -0.699, 17.042], [-6.874, -1.768, 17.12], [-9.562, -2.849, 17.089], [-6.412, 1.131, 17.139], [-9.113, 0.035, 17.081], [-4.58, -3.536, 17.158], [0.214, 0.152, 19.569], [-2.485, -0.927, 19.569], [-5.184, -2.006, 19.569], [-7.884, -3.085, 19.569], [-4.769, 0.871, 19.569], [-7.468, -0.208, 19.569], [-10.167, -1.287, 19.569], [-3.108, 0.631, 21.936], [-5.807, -0.448, 21.936], [-8.506, -1.527, 21.936], [-11.206, -2.605, 21.936], [-8.091, 1.35, 21.936], [-3.524, -2.246, 21.936], [-6.223, -3.325, 21.936]]}, "structure_relaxed_by_DFT": {"cell_angstrom": [[-7.267, 2.517, 0.0], [-5.813, -5.035, 0.0], [0.0, 0.0, 27.436]], "elements": ["W", "W", "W", "W", "W", "W", "W", "C", "C", "C", "C", "C", "C", "C", "W", "W", "W", "W", "W", "W", "W", "C", "C", "C", "C", "C", "C", "C", "W", "W", "W", "W", "W", "W", "W", "C", "C", "C", "C", "C", "C", "C", "Au", "Au", "Au", "Au", "Au", "Au", "Au", "Au", "Au", "Au", "Au", "Au", "Au", "Au", "Au", "Au", "Au", "Au", "Au", "Au", "Au", "Au", "Au", "Au", "Au", "Au", "Au", "Au"], "positions_angstrom": [[-10.167, -2.516, 12.274], [-8.723, -0.002, 12.273], [-7.268, -2.508, 12.272], [-5.811, 0.0, 12.276], [-4.356, -2.514, 12.271], [-2.914, 0.002, 12.273], [-5.812, -5.036, 12.266], [-4.362, 0.841, 10.917], [-8.72, -1.677, 10.914], [-7.268, -4.193, 10.918], [-5.813, -1.676, 10.917], [-11.626, -1.678, 10.917], [-2.908, -1.676, 10.916], [-7.268, 0.84, 10.917], [-10.174, -2.517, 9.463], [-8.72, 0.001, 9.463], [-7.267, -2.516, 9.463], [-5.814, 0.001, 9.463], [-4.36, -2.516, 9.463], [-2.907, 0.001, 9.463], [-0.0, 0.001, 9.462], [-4.36, 0.839, 8.089], [-8.72, -1.678, 8.089], [-7.267, -4.196, 8.089], [-5.813, -1.678, 8.089], [-11.627, -1.678, 8.089], [-2.907, -1.678, 8.089], [-7.267, 0.839, 8.089], [-10.177, -2.516, 6.59], [-8.723, 0.001, 6.59], [-7.27, -2.516, 6.59], [-5.817, 0.001, 6.59], [-4.363, -2.516, 6.59], [-2.91, 0.001, 6.59], [-0.003, 0.001, 6.59], [-4.367, 0.84, 5.5], [-8.727, -1.677, 5.5], [-7.273, -4.195, 5.5], [-5.82, -1.677, 5.5], [-11.633, -1.677, 5.5], [-2.913, -1.677, 5.5], [-7.273, 0.84, 5.5], [-4.367, 0.855, 14.539], [-5.789, -1.686, 14.519], [-8.704, -1.667, 14.557], [-11.621, -1.692, 14.493], [-7.283, 0.837, 14.506], [-2.905, -1.67, 14.525], [-7.262, -4.183, 14.476], [-1.464, 0.362, 17.102], [-4.174, -0.704, 16.932], [-6.889, -1.77, 17.027], [-9.556, -2.85, 16.996], [-6.392, 1.143, 17.045], [-9.107, 0.037, 16.982], [-4.586, -3.525, 17.081], [0.209, 0.133, 19.402], [-2.49, -0.946, 19.402], [-5.19, -2.025, 19.402], [-7.889, -3.104, 19.402], [-4.774, 0.852, 19.402], [-7.473, -0.227, 19.402], [-10.172, -1.306, 19.402], [-3.113, 0.612, 21.77], [-5.812, -0.466, 21.77], [-8.511, -1.545, 21.77], [-11.21, -2.624, 21.77], [-8.096, 1.332, 21.77], [-3.528, -2.265, 21.77], [-6.228, -3.343, 21.77]]}, "work_of_adhesion_is_capped": "The calculated work to part is larger than the metal's own work of cohesion, so the work of adhesion is the latter. The work to part is the interface's, and a margin of under about 0.1 J/m² doesn't settle which would break first.", "notes_on_the_results": {"warnings": ["The first layer's atoms have moved sideways against one another by 1.0 Å in rms, so that layer has turned or rearranged under the rest of the film, and the results are for that structure. In PET-MAD this placing takes 3.38 J/m² to part, against a median of 2.85 for all 16.", "Relaxed from where they part, the two sides would give 4.43 J/m². The work to part is less, since a side lies lower when it's relaxed as it was first made."]}, "run_times": ["search of a film's placings with PET-MAD (70 atoms): 62 s on 16 vCPUs (AMD EPYC).", "r²SCAN+rVV10 relaxation of a slab, 5 runs (28 to 70 atoms): 41 to 297 s each on 16 vCPUs (AMD EPYC, Intel Xeon)."]}